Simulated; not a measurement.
{"formula": "YScZr2", "space_group": "Amm2", "property": "plasma frequency and Fermi velocity", "method": {"name": "r²SCAN", "program": "The DFT code and BoltzTraP2 26.3.1", "known_error": "In our tests on 28 metals, its plasma frequencies missed the measured ones by 13% in the median and were mostly too high, most of all in the magnets Fe and FeSn, at 1.7 and 2.6 times the measured."}, "notes": ["BoltzTraP2 interpolated the bands from 855 irreducible k-points. The sums over the Fermi surface are at 300 K, without spin–orbit coupling. The plasma frequency is Drude's, unscreened. All electrons are taken to have one mean free path λ, which isn't calculated. Correlations that make electrons heavier are left out."], "structure": {"cell": {"a": 5.124, "b": 3.302, "c": 12.212}, "sites": [["Y", "2a", 0, 0, 0], ["Sc", "2b", 0.5, 0, 0.3526], ["Zr", "2a", 0, 0, 0.7344], ["Zr", "2b", 0.5, 0, 0.6314]], "relaxed_in": "r²SCAN", "starting_structure": "a calculated one from the Alexandria database"}, "values": {"plasma_frequency_eV": 3.28, "rms_fermi_velocity_1e5_m_per_s": 3.38, "resistivity_times_mean_free_path_1e-16_ohm_m2": 16.2, "lowest_plasma_frequency_eV": 2.97, "highest_plasma_frequency_eV": 3.59, "resistivity_times_mean_free_path_along_best_axis_1e-16_ohm_m2": 12.2, "resistivity_times_mean_free_path_along_worst_axis_1e-16_ohm_m2": 21.1}, "ground_state": {"method": "r²SCAN", "program": "dft", "energy_above_hull_meV_per_atom": 60, "magnetic_order": "none"}, "notes_on_the_results": {"notes": ["The plasma frequency is 3.59 eV along b, 3.23 along a and 2.97 along c, with a root mean square of 3.28. On their own k-mesh, these sums have 0.93 states per eV and atom at the Fermi level.", "The resistivity times λ is 12.2 × 10⁻¹⁶ Ω m² along b, 18.0 along a and 21.1 along c, with a harmonic mean of 16.2."]}, "run_times": {"this_property": ["r²SCAN single point with band energies, 4 runs (4 atoms, 480 k-points): from 11 s (bands at 136 k-points) to 14 s (bands at 320 k-points) on 4 vCPUs (AMD EPYC), summing to 53 s.", "r²SCAN single point with band energies (4 atoms, 480 k-points, bands at 855 k-points): 7 s on 16 vCPUs (AMD EPYC).", "BoltzTraP2, band interpolation and Boltzmann transport, 3 runs (4 atoms, 5 bands): from 3 s (136 irreducible k-points) to 8 s (855 irreducible k-points) on 4 vCPUs (Intel Xeon), summing to 14 s.", "Together these used 6.3 vCPU-minutes."]}}